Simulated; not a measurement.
{"formula": "CuSI", "space_group": "C2/m", "property": "band gap", "method": {"name": "HSE06, without phonons or spin–orbit coupling, but for the values that name the coupling", "program": "dft", "known_error": "In our tests HSE06 closed several narrow gaps, of up to 0.3 eV, and an optical one of 0.75 eV. A zero can also be false where the real crystal has a lower symmetry."}, "notes": ["The calculation keeps the crystal's symmetry, so it could miss a gap that needs orbitals or charges to order, or atoms to pair.", "The remaining notes are on the crystal's structure and ground state.", "r²SCAN binds monovalent Cu in halides too weakly against divalent Cu and the metal, by 0.3 to 0.5 eV for each Cu atom in our tests against measurement. So it makes the real CuCl, CuBr and CuI unstable, and halides with less Cu too stable."], "values": {"band_gap_eV": 0.0, "band_gap_with_spin_orbit_eV": 0.0}, "structure": {"cell": {"a": 8.881, "b": 3.69, "c": 9.315, "beta": 95.09}, "sites": [["Cu", "4i", 0.2186, 0, 0.1635], ["S", "4i", 0.3903, 0, 0.9605], ["I", "4i", 0.1443, 0, 0.6732]], "relaxed_in": "r²SCAN+rVV10", "starting_structure": "a calculated one from the Alexandria database"}, "ground_state": {"method": "r²SCAN+rVV10", "program": "dft", "energy_above_hull_meV_per_atom": 63, "band_gap_eV": 0.0, "band_gap_with_spin_orbit_eV": 0.0, "magnetic_order": "none"}, "notes_on_the_results": {"notes": ["When HSE06 is made self-consistent with spin–orbit coupling, there is still no gap."]}, "run_times": {"this_property": ["HSE06 single point with band energies (6 atoms, 108 k-points, bands at 7 k-points): 16 s on 16 vCPUs (Intel Xeon).", "HSE06 single point (6 atoms, 108 k-points): 10 s on 16 vCPUs (AMD EPYC).", "r²SCAN+SOC single point with band energies (6 atoms, 180 k-points, with a search for the band edges over many further k-points): 31 s on 16 vCPUs (Intel Xeon).", "HSE06+SOC single point with band energies (6 atoms, 108 k-points, bands at 4 k-points): 94 s on 16 vCPUs (AMD EPYC).", "r²SCAN single point, 2 runs (6 atoms): 4 s (72 k-points) and 15 s (648 k-points) on 4 vCPUs (AMD EPYC).", "r²SCAN single point with band energies (6 atoms, 384 k-points, bands at 390 k-points): 9 s on 16 vCPUs (Intel Xeon).", "Together these used 44 vCPU-minutes."]}}